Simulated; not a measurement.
{"formula": "Tl2SeOF4", "space_group": "Cmcm", "property": "effective masses", "method": {"name": "r²SCAN+rVV10 without spin–orbit coupling or phonons, as the bare bands' conductivity masses, averaged over each edge's carriers at 300 K", "program": "The DFT code and BoltzTraP2 26.3.1", "known_error": "Without spin–orbit coupling, masses in compounds of Tl, Pb, Bi, Po or At can be far off, and in our tests on two lead chalcogenides were about four times the measured ones or more."}, "notes": ["The layers lie in the ac plane.", "A carrier's mass is the harmonic mean over directions.", "The distance to the next band is the least at one k-point, among the states within 0.1 eV of the edge.", "Spin–orbit coupling on its heavy atoms can change the masses markedly.", "Coordinates of k are in the reciprocal axes of the conventional cell.", "The remaining notes are on the crystal's structure and ground state.", "The gap of a halide in r²SCAN+rVV10 is typically 25 to 35% too narrow, by our tests.", "With spin–orbit coupling a gap in r²SCAN+rVV10 is usually too narrow, so it needn't be nearer the real one than the gap without."], "values": {"electron_mass_mₑ": 0.5, "electron_masses_by_direction_mₑ": {"along c": 0.29, "along a": 0.56, "along b": 1.4}, "electron_mass_within_layers_mₑ": 0.38, "electron_density_of_states_mass_mₑ": 0.59, "effective_density_of_conduction_states_at_300_K_per_cm3": 1.1e+19, "conduction_bottom_at": "zone-boundary point k = (0, 1, 0)", "distance_to_the_next_conduction_band_eV": 0.38, "hole_mass_mₑ": 1.2, "hole_masses_by_direction_mₑ": {"along c": 0.63, "along a": 1.3, "along b": 4.8}, "hole_mass_within_layers_mₑ": 0.84, "hole_density_of_states_mass_mₑ": 1.5, "effective_density_of_valence_states_at_300_K_per_cm3": 4.5e+19, "valence_top_at": "zone-boundary point k = (0, 1, 0)", "distance_to_the_next_valence_band_eV": 0.21}, "structure": {"cell": {"a": 6.271, "b": 13.436, "c": 6.631}, "sites": [["Tl", "4c", 0, 0.0542, 0.25], ["Tl", "4c", 0, 0.7429, 0.25], ["Se", "4c", 0, 0.3833, 0.25], ["O", "4c", 0, 0.2629, 0.25], ["F", "16h", 0.2263, 0.3877, 0.0406]], "relaxed_in": "r²SCAN+rVV10", "starting_structure": "a guess, made by putting other elements into another crystal's structure, and relaxing or resizing it with learned potentials"}, "ground_state": {"method": "r²SCAN+rVV10", "program": "dft", "energy_above_hull_meV_per_atom": 0, "magnetic_order": "none"}, "run_times": {"this_property": ["r²SCAN+rVV10 single point with band energies, 6 runs (16 atoms, 36 k-points): from 7 s (bands at 176 k-points) to 21 s (bands at 320 k-points) on 16 vCPUs, summing to 87 s.", "BoltzTraP2, band interpolation and Boltzmann transport (16 atoms, 4 bands, 490 irreducible k-points): 16 s on 4 vCPUs (AMD EPYC).", "Together these used 24 vCPU-minutes."]}}